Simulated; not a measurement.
{"formula": "CaY2Po4", "space_group": "P2/m", "property": "effective masses", "method": {"name": "r²SCAN+rVV10 without spin–orbit coupling or phonons, as the bare bands' conductivity masses, averaged over each edge's carriers at 300 K", "program": "The DFT code and BoltzTraP2 26.3.1", "known_error": "In our tests on two lead chalcogenides, of whose gaps spin–orbit coupling takes much, masses without it were about four times the measured ones or more."}, "notes": ["A carrier's mass is the harmonic mean over directions.", "The distance to the next band is the least at one k-point, among the states within 0.1 eV of the edge.", "The remaining notes are on the crystal's structure and ground state.", "Nearly all the compounds of Po from which the hull is built are copies of like elements' compounds, so a missing competing phase is likelier than usual.", "Without spin–orbit coupling, the gap in r²SCAN+rVV10 of a compound of Pb, Bi or Po can be far wider than the real one, as it is in PbTe and Bi₂Te₃.", "With spin–orbit coupling a gap in r²SCAN+rVV10 is usually too narrow, so it needn't be nearer the real one than the gap without."], "caution": "Some of these results are doubtful; see the notes after them.", "values": {"electron_mass_mₑ": 0.37, "electron_masses_by_direction_mₑ": {"along b": 0.24, "along [101]": 0.29, "along [10−1]": 2.4}, "electron_density_of_states_mass_mₑ": 0.57, "effective_density_of_conduction_states_at_300_K_per_cm3": 1.1e+19, "conduction_bottom_at": "Γ", "distance_to_the_next_conduction_band_eV": 0.07, "hole_mass_mₑ": 0.39, "hole_masses_by_direction_mₑ": {"along b": 0.28, "along a": 0.36, "normal to the ab plane": 0.78}, "hole_density_of_states_mass_mₑ": 0.48, "effective_density_of_valence_states_at_300_K_per_cm3": 8.4e+18, "valence_top_at": "Γ", "distance_to_the_next_valence_band_eV": 0.01}, "structure": {"cell": {"a": 7.663, "b": 4.473, "c": 7.813, "beta": 108.04}, "sites": [["Ca", "1a", 0, 0, 0], ["Y", "1f", 0, 0.5, 0.5], ["Y", "1g", 0.5, 0, 0.5], ["Po", "2m", 0.2513, 0, 0.7457], ["Po", "2n", 0.2622, 0.5, 0.2487]], "relaxed_in": "r²SCAN+rVV10", "starting_structure": "a guess, made by putting other elements into another crystal's structure, with its cell estimated from like compounds, by learned potentials and a fit to DFT's volumes"}, "ground_state": {"method": "r²SCAN+rVV10", "program": "dft", "energy_above_hull_meV_per_atom": 14, "magnetic_order": "none"}, "notes_on_the_results": {"notes": ["Spin–orbit coupling, which is left out, takes much of HSE06's gap, so the real masses may be far from these, and even several times lighter.", "Spin–orbit coupling may invert these bands, which would make these masses false."]}, "run_times": {"this_property": ["r²SCAN+rVV10 single point with band energies, 5 runs (7 atoms, 96 k-points): from 13 s (bands at 72 k-points) to 35 s (bands at 320 k-points) on 16 vCPUs, summing to 2.1 min.", "r²SCAN+rVV10 single point with band energies (7 atoms, 96 k-points, bands at 32 k-points): 81 s on 4 vCPUs (Intel Xeon).", "BoltzTraP2, band interpolation and Boltzmann transport (7 atoms, 5 bands, 613 irreducible k-points): 28 s on 4 vCPUs (Intel Xeon).", "Together these used 41 vCPU-minutes."]}}